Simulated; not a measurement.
{"property": "hyperfine couplings of a paramagnetic defect, as ESR and ENDOR would see them", "host": "bixbyite In₂O₃", "formula": "In2O3", "defect": "Sc on a site of In", "symbol": "Sc_In", "charge": 1, "spin_S": "1/2", "lies_on": "site 2 of In's 2 kinds (6 O at a mean 2.19 Å in the crystal)", "method": "Every coupling is calculated by DFT, and not measured, in the plane-wave PAW program VASP 6.6.1 (a patched build), with the tensors as in Szász, Hornos, Marsman and Gali (Phys. Rev. B 88, 075202). Each is under its method's name: the screened hybrid HSE06; DD-PBE0, an unscreened hybrid with a share of 1/ε∞ = 0.232 of exact exchange (with ε∞ from r²SCAN in our DFT code); the meta-GGA r²SCAN; or the GGA PBEsol. With less exact exchange a trapped carrier tends to spread further. The cell has 160 sites, on r²SCAN's lattice from our DFT code, with the Γ point alone, a cutoff of 400 eV and the PAW files In_d, O and Sc_sv. The starting structure and the spin came from an earlier search over sites, shapes and spins, in r²SCAN and HSE06 in our DFT code. HSE06 relaxed it at that spin, aiming at forces under 0.05 eV/Å. Each method was then made self-consistent at that one structure and spin, from HSE06's orbitals. The contact term includes VASP's perturbative term for the core's polarisation at O and Sc, which VASP finds with a GGA's potential in every method. It leaves out the frozen core's polarisation at In. The calculation is scalar-relativistic, with no spin–orbit coupling, and so has no g shift and no orbital term. It has no vibrations either. Nuclear spins, moments and abundances are from EasySpin's table, after Stone (IAEA INDC(NDS)-0658 and 0650).", "lab_check": "For nuclei other than transition-metal guests' own, the method passed its check against 73 measured couplings of 45 centres: HSE06's median error in a coupling's size was 7%, with 65 within 30%. DD-PBE0's was 7%, r²SCAN's 10% and PBEsol's 19%. HSE06's median error in 16 measured quadrupole couplings' sizes was 8%, and 58 of 71 centres had the point group of their source's model. Signs weren't checked, and many of the measured values were read from abstracts or from others' tables. Another 8 measured centres have no finished calculation.", "known_error": "In tests in HSE06 on a few centres, the largest coupling of the atom with the most spin changed by up to 7% in a cell twice as large (5 centres, in SiC, AlN, Si₃N₄ and HfO₂), by up to 3% with a higher cutoff and finer grids (9 centres), and by under 1% when relaxed further (10). In the first two of those tests, weaker couplings changed by up to 11% and 6%. All of those were at the Γ point. For five more centres in smaller cells of InGaZnO₄, In₂O₃ and ZnO, three of them at a mean-value point, the higher cutoff and finer grids changed none by over 4%. In narrower gaps the spin reaches further, and the errors are larger: for Se⁺ in Si, in PBEsol, 512 sites on a mesh changed the nearest Si's coupling by about 20%, and a weaker one by over a factor of two. Each PAW file was tested on a few small radicals or free ions, against all-electron X2C in PySCF in the same functional, with the coupling's operator by our own code. Each isotope below has VASP's error in a for the worst test with s-like spin, and for the worst with pure p or d spin, whose a comes from polarisation alone, where there was such a test. Those errors are percentages of the all-electron HSE06 value, and a positive one lies on the side away from zero. With p or d spin, much of r²SCAN's and PBEsol's difference from HSE06 in a is this error in the core's treatment, so b and the atoms' spins compare the functionals more fairly. The field gradients weren't tested in that way. Quadrupole couplings of B, Zn, Ga, Ge and In may be somewhat off. Searching 47 defects again, with three times the random moves, found a state that was over 0.1 eV lower at 5 of their 154 stable charges (3%), all in oxides.", "definitions": "Couplings are for H = S·A·I, with the state's whole spin S, and include the sign of the isotope's magnetic moment. The isotropic part a is the contact term. The axial part b is half of the dipolar principal value of largest size, so an axial tensor has a + 2b along its axis and a − b across it. At g = 2, 28.0 MHz splits a line by 1 mT. Vzz is the electric field gradient's principal value of largest size, and η is |Vxx − Vyy|/|Vzz|. In the methods other than HSE06, b and Vzz are from the principal values whose axes lie nearest to HSE06's. An atom's spin is the net spin, in electrons, of all the space that is nearer to it than to any other atom, so a vacancy's is shared among its neighbours. The parts by angular momentum are those within its PAW sphere, which misses much of a diffuse orbital and can take in some of a neighbour's. Places are in Å from the defect's middle. They and the axes are in the Cartesian frame of the primitive cell below. A small v is a vacancy.", "structure_in_HSE06": {"in_words": "One Sc lies on a 6-fold site of In, with 6 O at 2.06 to 2.21 Å.", "atoms_as_element_x_y_z_spin": ["Sc 0.00 0.00 0.00 -0.01", "O 1.46 -0.87 1.16 0.01", "O 1.47 1.02 -1.04 0.00", "O -0.80 -1.23 -1.48 0.00", "O -1.25 1.49 -0.97 0.12", "O -0.62 1.34 1.62 0.73", "O -1.27 -1.31 1.25 0.00"]}, "spin_on_all_atoms_by_element": {"HSE06": {"In": -0.03, "O": 1.04, "Sc": -0.01}, "DD-PBE0": {"In": -0.03, "O": 1.04, "Sc": -0.01}, "r²SCAN": {"In": -0.03, "O": 1.04, "Sc": -0.01}, "PBEsol": {"In": -0.01, "O": 1.02, "Sc": -0.01}}, "isotopes": {"⁴⁵Sc": {"I": "7/2", "γ/2π_MHz/T": 10.359, "Q_barn": -0.22, "natural_abundance_percent": 100.0, "tests_on_radicals": {"with pure d spin": {"all_electron_a_in_HSE06_MHz": -230, "VASP's_error_percent": {"HSE06": 3, "r²SCAN": -24, "PBEsol": 4}}, "with s-like spin": {"all_electron_a_in_HSE06_MHz": 1569, "VASP's_error_percent": {"HSE06": -4, "r²SCAN": 1, "PBEsol": -4}}, "VASP's_error_in_b_in_HSE06_percent": 13}}, "¹⁷O": {"I": "5/2", "γ/2π_MHz/T": -5.774, "Q_barn": -0.0256, "natural_abundance_percent": 0.038, "tests_on_radicals": {"with s-like spin": {"all_electron_a_in_HSE06_MHz": -275, "VASP's_error_percent": {"HSE06": 3, "r²SCAN": 15, "PBEsol": 6}}, "with pure p spin": {"all_electron_a_in_HSE06_MHz": -58.8, "VASP's_error_percent": {"HSE06": 5, "r²SCAN": 69, "PBEsol": 19}}, "VASP's_error_in_b_in_HSE06_percent": 2}}, "¹¹⁵In": {"I": "9/2", "γ/2π_MHz/T": 9.386, "Q_barn": 0.77, "natural_abundance_percent": 95.71, "tests_on_radicals": {"with s-like spin": {"all_electron_a_in_HSE06_MHz": 3007, "VASP's_error_percent": {"HSE06": -3, "r²SCAN": 0, "PBEsol": 1}}, "with pure p spin": {"all_electron_a_in_HSE06_MHz": -489, "VASP's_error_percent": {"HSE06": -3, "r²SCAN": 2, "PBEsol": -2}}, "VASP's_error_in_b_in_HSE06_percent": 0}}}, "about_the_shells": "No symmetry was imposed on the runs. The approximate point group has those of the crystal's operations that keep the nearby atoms within 0.07 Å (0.2 Å in a flexible network, if its bonds match), and the main spins and their couplings within 15%, in HSE06 or on a mesh if one was run. Spins and tensors are averaged over it, since the supercell and its k-point often have less symmetry than the defect. Where they split like nuclei by more than that, the group found is too low. A shell is the nuclei of one element that lie about as far from the defect's middle and whose principal values match within about 5% of the largest, by symmetry or by chance. Its values are their mean, and its place, neighbours and axis are those of one of them. Only the defect's own atoms, those with the most spin and the most strongly coupled are given, and none that lies nearly as close to the defect's image in the next cell. The values are for one frozen structure, whose spin can be gathered on fewer atoms than ESR finds. A real centre that hops or tunnels between like distortions shows their average, and one on another of the host's sites may differ.", "approximate_point_group": "C1", "shells": [{"nucleus": "⁴⁵Sc", "count": 1, "role": "the defect's own", "place_Å": "0.00 0.00 0.00", "from_the_nearest_atom_with_the_most_spin_Å": 2.19, "neighbours": "6 O at 2.06 to 2.21 Å", "spin_on_each_atom": {"HSE06": -0.012, "DD-PBE0": -0.012, "r²SCAN": -0.012, "PBEsol": -0.009}, "spin_in_its_sphere_in_HSE06": {"s": -0.002, "p": -0.003, "d": -0.011}, "isotropic_a_MHz": {"HSE06": -16.8, "DD-PBE0": -16.4, "r²SCAN": -16.5, "PBEsol": -9.92}, "core's_part_of_a_in_HSE06_MHz": 1.56, "axial_b_MHz": {"HSE06": -0.51, "DD-PBE0": -0.5, "r²SCAN": -0.28, "PBEsol": -0.28}, "principal_values_in_HSE06_MHz": [-17.8, -16.7, -15.8], "quadrupole_coupling_eQVzz/h_MHz": {"HSE06": -21.5, "DD-PBE0": -21.4, "r²SCAN": -20.2, "PBEsol": -19.0}, "η_in_HSE06": 0.63}, {"nucleus": "¹⁷O", "count": 1, "role": "the one with the most spin in HSE06", "place_Å": "-0.62 1.34 1.62", "neighbours": "1 Sc at 2.19 Å and 3 In at 2.21 to 2.52 Å", "spin_on_each_atom": {"HSE06": 0.734, "DD-PBE0": 0.725, "r²SCAN": 0.576, "PBEsol": 0.433}, "spin_in_its_sphere_in_HSE06": {"s": 0.011, "p": 0.603}, "isotropic_a_MHz": {"HSE06": -41.0, "DD-PBE0": -39.2, "r²SCAN": -69.5, "PBEsol": -16.9}, "core's_part_of_a_in_HSE06_MHz": 96.0, "axial_b_MHz": {"HSE06": -111, "DD-PBE0": -110, "r²SCAN": -87.9, "PBEsol": -63.8}, "principal_values_in_HSE06_MHz": [-262, 70.2, 69.1], "axis_of_b_in_HSE06": "0.54 -0.41 0.73", "quadrupole_coupling_eQVzz/h_MHz": {"HSE06": -12.7, "DD-PBE0": -12.6, "r²SCAN": -9.37, "PBEsol": -6.15}, "η_in_HSE06": 0.09}, {"nucleus": "¹¹⁵In", "count": 1, "place_Å": "-2.33 2.69 0.37", "from_the_nearest_atom_with_the_most_spin_Å": 2.52, "neighbours": "5 O at 2.08 to 2.19 Å", "spin_on_each_atom": {"HSE06": -0.007, "DD-PBE0": -0.007, "r²SCAN": -0.006, "PBEsol": -0.001}, "spin_in_its_sphere_in_HSE06": {"s": -0.01, "p": -0.009, "d": 0.008}, "isotropic_a_MHz": {"HSE06": -251, "DD-PBE0": -244, "r²SCAN": -213, "PBEsol": -126}, "axial_b_MHz": {"HSE06": -3.57, "DD-PBE0": -3.5, "r²SCAN": -2.32, "PBEsol": -0.36}, "principal_values_in_HSE06_MHz": [-258, -250, -244], "quadrupole_coupling_eQVzz/h_MHz": {"HSE06": -127, "DD-PBE0": -127, "r²SCAN": -115, "PBEsol": -114}, "η_in_HSE06": 0.64}, {"nucleus": "¹¹⁵In", "count": 1, "place_Å": "0.33 3.07 2.63", "from_the_nearest_atom_with_the_most_spin_Å": 2.21, "neighbours": "6 O at 2.12 to 2.21 Å", "spin_on_each_atom": {"HSE06": -0.009, "DD-PBE0": -0.009, "r²SCAN": -0.008, "PBEsol": -0.005}, "spin_in_its_sphere_in_HSE06": {"s": -0.005, "p": -0.007}, "isotropic_a_MHz": {"HSE06": -130, "DD-PBE0": -128, "r²SCAN": -119, "PBEsol": -88.7}, "axial_b_MHz": {"HSE06": -3.65, "DD-PBE0": -3.65, "r²SCAN": -3.16, "PBEsol": -1.8}, "principal_values_in_HSE06_MHz": [-137, -126, -125], "axis_of_b_in_HSE06": "0.04 1.00 0.03", "quadrupole_coupling_eQVzz/h_MHz": {"HSE06": -102, "DD-PBE0": -102, "r²SCAN": -92.8, "PBEsol": -93.6}, "η_in_HSE06": 0.21}, {"nucleus": "¹¹⁵In", "count": 1, "place_Å": "2.83 2.64 4.81", "from_the_nearest_atom_with_the_most_spin_Å": 4.87, "neighbours": "6 O at 2.13 to 2.30 Å", "spin_on_each_atom": {"HSE06": -0.001, "DD-PBE0": 0.0, "r²SCAN": 0.0, "PBEsol": 0.001}, "spin_in_its_sphere_in_HSE06": {"s": -0.002, "p": -0.001, "d": 0.002}, "isotropic_a_MHz": {"HSE06": -52.8, "DD-PBE0": -53.1, "r²SCAN": -80.3, "PBEsol": -64.2}, "axial_b_MHz": {"HSE06": 1.1, "DD-PBE0": 1.19, "r²SCAN": 1.65, "PBEsol": 2.24}, "principal_values_in_HSE06_MHz": [-54.0, -53.8, -50.6], "axis_of_b_in_HSE06": "0.61 0.43 0.66", "quadrupole_coupling_eQVzz/h_MHz": {"HSE06": -96.9, "DD-PBE0": -96.9, "r²SCAN": -92.8, "PBEsol": -93.7}, "η_in_HSE06": 0.88}, {"nucleus": "¹⁷O", "count": 1, "place_Å": "-1.25 1.49 -0.97", "from_the_nearest_atom_with_the_most_spin_Å": 2.67, "neighbours": "3 In at 2.10 to 2.28 Å and 1 Sc at 2.17 Å", "spin_on_each_atom": {"HSE06": 0.118, "DD-PBE0": 0.12, "r²SCAN": 0.129, "PBEsol": 0.12}, "spin_in_its_sphere_in_HSE06": {"s": 0.002, "p": 0.108}, "isotropic_a_MHz": {"HSE06": -10.4, "DD-PBE0": -9.52, "r²SCAN": -15.1, "PBEsol": -4.2}, "core's_part_of_a_in_HSE06_MHz": 17.7, "axial_b_MHz": {"HSE06": -20.4, "DD-PBE0": -20.7, "r²SCAN": -21.6, "PBEsol": -19.0}, "principal_values_in_HSE06_MHz": [-51.1, 10.3, 9.76], "axis_of_b_in_HSE06": "0.08 0.10 0.99", "quadrupole_coupling_eQVzz/h_MHz": {"HSE06": -3.85, "DD-PBE0": -3.85, "r²SCAN": -3.63, "PBEsol": -3.47}, "η_in_HSE06": 0.47}, {"nucleus": "¹¹⁵In", "count": 2, "place_Å": "-2.30 0.02 2.61", "from_the_nearest_atom_with_the_most_spin_Å": 2.35, "neighbours": "6 O at 2.14 to 2.35 Å", "spin_on_each_atom": {"HSE06": -0.002, "DD-PBE0": -0.002, "r²SCAN": -0.002, "PBEsol": -0.001}, "spin_in_its_sphere_in_HSE06": {"s": -0.002, "p": -0.002, "d": 0.001}, "isotropic_a_MHz": {"HSE06": -47.1, "DD-PBE0": -46.3, "r²SCAN": -55.1, "PBEsol": -49.3}, "axial_b_MHz": {"HSE06": 1.13, "DD-PBE0": 1.16, "r²SCAN": 1.25, "PBEsol": 1.39}, "principal_values_in_HSE06_MHz": [-49.0, -47.4, -44.8], "axis_of_b_in_HSE06": "0.80 0.57 -0.20", "quadrupole_coupling_eQVzz/h_MHz": {"HSE06": 179, "DD-PBE0": 179, "r²SCAN": 165, "PBEsol": 165}, "η_in_HSE06": 0.4}, {"nucleus": "¹⁷O", "count": 1, "place_Å": "1.34 1.43 3.54", "from_the_nearest_atom_with_the_most_spin_Å": 2.74, "neighbours": "4 In at 2.12 to 2.30 Å", "spin_on_each_atom": {"HSE06": 0.093, "DD-PBE0": 0.097, "r²SCAN": 0.125, "PBEsol": 0.121}, "spin_in_its_sphere_in_HSE06": {"s": 0.002, "p": 0.087}, "isotropic_a_MHz": {"HSE06": -10.3, "DD-PBE0": -9.76, "r²SCAN": -16.0, "PBEsol": -5.2}, "core's_part_of_a_in_HSE06_MHz": 14.3, "axial_b_MHz": {"HSE06": -16.5, "DD-PBE0": -17.0, "r²SCAN": -21.0, "PBEsol": -19.2}, "principal_values_in_HSE06_MHz": [-43.3, 6.31, 5.98], "axis_of_b_in_HSE06": "0.74 0.09 0.67", "quadrupole_coupling_eQVzz/h_MHz": {"HSE06": -1.77, "DD-PBE0": -1.78, "r²SCAN": -1.66, "PBEsol": -1.24}, "η_in_HSE06": 0.35}], "agreement_between_methods": {"about": "Each is against HSE06. The overlap is 1 − Σ|s − s′|/Σ(|s| + |s′|) over all atoms, and is 1 where their spins are the same. The counts and the mean are over the shells above that have a principal value of 5 MHz or more in HSE06, and the mean is of the changes' sizes, in the principal value whose axis lies nearest to that of HSE06's largest. DD-PBE0 has nearly HSE06's share of exact exchange in this host, so their agreement is little test.", "DD-PBE0": {"overlap_of_the_atoms'_spins": 0.99, "shells_with_the_same_sign_of_a": "8 of 8", "same_strongest_shell": true, "mean_change_in_the_largest_principal_value_percent": 1}, "r²SCAN": {"overlap_of_the_atoms'_spins": 0.85, "shells_with_the_same_sign_of_a": "8 of 8", "same_strongest_shell": true, "mean_change_in_the_largest_principal_value_percent": 19}, "PBEsol": {"overlap_of_the_atoms'_spins": 0.71, "shells_with_the_same_sign_of_a": "8 of 8", "same_strongest_shell": true, "mean_change_in_the_largest_principal_value_percent": 27}}, "host_crystal": {"space_group": "Ia-3", "primitive_cell_Å": ["5.0785 5.0785 5.0785", "5.0785 -5.0785 -5.0785", "-5.0785 5.0785 -5.0785"], "supercell_matrix": [[-1, 1, 0], [-1, -1, -2], [-1, -2, -1]], "nearest_image_Å": 14.4}, "run_times": ["a rough start in PBEsol or PBEsol+U, an HSE06 relaxation, and the couplings in HSE06 and then in the three other methods, in VASP (160 atoms): 6,105 s on 32 vCPUs (AMD EPYC)."]}